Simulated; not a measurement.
{"formula": "Y3Al5O12", "space_group": "Ia-3d", "property": "each d shell's own U and V, and the gap and moments with them", "method": {"name": "linear response for U and V, starting from the crystal as relaxed in r²SCAN", "program": "dft", "settings": {"element": "Y"}, "run_in": "PBEsol+U+V", "as_run": ["The DFT code calculated U and V by linear response in PBEsol, without spin and with no atom moved, and repeated that until they were self-consistent."], "by_quantity": ["band gap: PBEsol with its own U and V"], "in_general": "U, the repulsion within a d shell, and V, that with the ligands' p shells, come from their occupations' response to shifted levels, self-consistently in PBEsol, on the ground state's structure and magnetic order. A U belongs to its functional and orbitals, here the 2+ ions'. Gaps missed measured ones by 0.7 eV on average. A 3d oxide's valence top can be falsely O p, as in LiCoO₂. The DFT code calculates the states, their responses and each U and V. Our own scripts take means, gaps and orbitals' shares from its outputs, and the middle of any V that it gives only as a range.", "caveats": ["U and V are calculated, but the orbitals on which they act were chosen here partly for giving gaps nearer to some measured ones, perhaps including this crystal's."]}, "notes": ["The DFT code calculated U and V by linear response in PBEsol, without spin and with no atom moved, and repeated that until they were self-consistent."], "structure": {"cell": {"a": 12.01}, "sites": [["Y", "24c", 0.125, 0, 0.25], ["Al", "16a", 0, 0, 0], ["Al", "24d", 0.375, 0, 0.25], ["O", "96h", 0.0307, 0.0504, 0.6489]], "relaxed_in": "r²SCAN", "starting_structure": "a measured one from the Crystallography Open Database"}, "values": {"mean_U_by_linear_response_in_eV": 2.68, "mean_V_to_the_ligands_by_linear_response_in_eV": 0.58, "band_gap_by_PBEsol+U+V_in_eV": 5.13, "largest_moment_of_an_atom_by_PBEsol+U+V_in_μB": 0, "d_share_of_the_valence-band_top_by_PBEsol+U+V_in_%": 2}, "notes_on_the_results": {"notes": ["U: Y 2.68 eV. V: Y–O 0.58 eV at 2.31 to 2.44 Å.", "Raising the d levels of one Y atom drives electrons out of its shell at 0.174 per eV with the potential held, and at 0.121 once the other electrons have responded. U is roughly the difference of those two rates' reciprocals.", "Occupations of the natural d orbitals, out of 1: Y, 1.23 electrons, 0.17, 0.15 × 2, 0.09, 0.06 of each spin.", "Band gap: U and V give 5.13 eV, the same U alone gives 5.07 eV, and plain PBEsol gives 4.44 eV.", "Within 0.3 eV of the k-mesh's band edges, the valence band is 95% O p, and the conduction band 49% Y d, 4% O p and 47% other orbitals. Here d is counted on the 2+ ions' orbitals, and the other orbitals are all the rest, such as s bands and the other cations' empty shells."]}, "run_times": {"this_calculation": ["PBEsol+U+V self-consistent Hubbard parameters by DFPT with ground states and bands (80 atoms, 2×2×2 k-mesh, 1×1×1 q-mesh): 4.1 min on 32 vCPUs (AMD EPYC)."]}}